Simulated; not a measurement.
{"formula": "SrMgAu5", "space_group": "I-4m2", "property": "orbital make-up of the electronic states", "method": {"name": "r²SCAN, with Löwdin's projections of the states", "program": "our DFT code", "known_error": "In our tests on 61 crystals, our DFT code and VASP agreed within 0.05 eV on a centre and 1 point on a share nine times in ten, but another choice of orbitals often changes a share by 10 to 60% of itself, and typically moves a centre by 0.1 eV, or by 0.3 for an early metal's d and 0.7 for a metal's p."}, "notes": ["Our DFT code projects the states on free atoms' orbitals, made orthogonal by Löwdin's method, and our own script averages over energy, so counts and shares are approximate.", "A shell's centre is the mean energy of the middle 80% of its filled states, over all its element's atoms, and its marks are the means around their 10% and 90% points. Its count includes its share of the bonds, so a formally empty shell has one too.", "Energies are from the Fermi level, and states are counted down to −12 eV. A shell may have gaps between its marks, so its centre is a mean and needn't be a level. Weight in a distant band can pull a mark far out, and the centre too.", "Densities of states are of both spins, and are converged to about 5%, except beside narrow peaks and in dips. Those at the Fermi level are averaged over about 0.1 eV, so beside a steep edge they take in its tail.", "The empty d shell of Sr is projected on for the shares, and not for the counts.", "The d shell of Sr is wide enough to take in part of the neighbours' states, so its weight at the Fermi level can be too high.", "These states are calculated without spin–orbit coupling, which would split Au 5d."], "caution": "Some of these results are doubtful; see the notes after them.", "values": {"filled_shells": {"Au 5d": {"electrons_per_atom": 9.8, "centre_eV": -4.47, "lower_mark_eV": -5.9, "upper_mark_eV": -2.8}}, "states_at_the_fermi_level_per_eV_per_atom": 0.33, "mean_states_per_eV_per_atom_in_ranges_from_the_fermi_level": {"−1.5 to 0 eV": 0.28, "−0.3 to 0 eV": 0.36, "0 to 0.3 eV": 0.29, "0 to 1.5 eV": 0.33}, "shares_at_the_fermi_level_percent": {"Sr 4d": 19, "Au 5d": 17, "the rest": 64}, "states_at_the_fermi_level_per_eV_per_atom_of_its_element": {"Sr 4d": 0.44, "Au 5d": 0.079}}, "structure": {"cell": {"a": 7.224, "c": 5.413}, "sites": [["Sr", "2a", 0, 0, 0], ["Mg", "2c", 0, 0.5, 0.25], ["Au", "2d", 0, 0.5, 0.75], ["Au", "8g", 0.304, 0.304, 0]], "relaxed_in": "r²SCAN", "starting_structure": "a calculated one, made by putting other elements into a structure from the Materials Project or the Crystallography Open Database and relaxing it with the learned potential PET-OMat"}, "ground_state": {"method": "r²SCAN", "program": "our DFT code", "energy_above_hull_meV_per_atom": 0, "magnetic_order": "none"}, "notes_on_the_results": {"notes": ["Within 1.5 eV of the Fermi level the density of states, per eV and atom and averaged over about 0.1 eV, is highest (0.41) at +0.90 eV. Within 1.5 eV of the Fermi level it is lowest (0.19) at −0.60 eV.", "The rest of the states lies in shells that aren't named, such as most elements' outer s, or in no orbital, as between the atoms. At the Fermi level it is so large that the named shells are a poor description. Most metals' empty p shells aren't projected on, so their neighbours' counts and shares take in part of that weight."]}, "run_times": {"this_property": ["Our DFT code, r²SCAN single point with density of states, 2 runs (7 atoms, 8×8×8 k-mesh, 15×15×15 k-mesh for the density of states): 29 to 30 s each on 16 vCPUs (AMD EPYC).", "Of these, the runs added for the analysis of the shells (methods run: r²SCAN) used 7.7 vCPU-minutes.", "Of these, the runs added for the analysis of the Fermi level (methods run: r²SCAN) used 8.0 vCPU-minutes.", "A calculation may also rest on runs that weren't added for it."]}}